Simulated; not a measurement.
{"formula": "Ti6Fe5Co", "space_group": "Cmmm", "property": "magnetocrystalline anisotropy and orbital moments", "method": {"name": "r²SCAN with spin–orbit coupling, in the projected form, by second variation, summed by tetrahedra, without the spins' canting", "program": "dft", "known_error": "On 20 ferromagnetic metals in our tests, given their measured structures and orders, it had the measured easy direction for 16 and the anisotropy constant within a factor of two for 10, but another order can reverse its sign. r²SCAN has no unique form for spins that can tilt. On 60 random magnets with small cells, in the DFT code but with smearing, older PAW data and coarser k-meshes, the spin–orbit part in its multicollinear form, which we trust less, differed from the projected form's by a median of 21%, and had the other sign for 6."}, "notes": ["The anisotropy is for 0 K, and includes the dipolar energy. We haven't tested the orbital moments against measurements.", "An element's sites are numbered as they come in the structure.", "The remaining notes are on the crystal's structure and ground state.", "r²SCAN puts the magnetic metals Cr, Fe and Co too low in energy beside many of their compounds, so one that has been made can seem unstable, most of all where that element is among its competing phases.", "r²SCAN can give a metal moments that are too large, or that the real one lacks, and can choose the wrong order."], "values": {"anisotropy_constant_MJ_per_m3": 0.012, "anisotropy_energy_meV_per_magnetic_atom": 0.003, "easy_axis": "c", "hard_axis": "a", "direction_is_clear_of_the_k_point_error": true, "spin_magnetisation_T": 0.09, "orbital_moments_μB": {"spins along c": {"Ti1": -0.012, "Ti2": -0.011, "Fe1": 0.013, "Fe2": 0.012, "Fe3": 0.017, "Co": 0.04}, "spins along b": {"Ti1": -0.013, "Ti2": -0.011, "Fe1": 0.014, "Fe2": 0.012, "Fe3": 0.016, "Co": 0.04}}}, "structure": {"cell": {"a": 4.181, "b": 12.543, "c": 5.897}, "sites": [["Ti", "4k", 0, 0, 0.2486], ["Ti", "8n", 0, 0.3326, 0.2499], ["Fe", "2b", 0.5, 0, 0], ["Fe", "4i", 0, 0.1667, 0], ["Fe", "4j", 0, 0.1663, 0.5], ["Co", "2c", 0.5, 0, 0.5]], "relaxed_in": "r²SCAN", "starting_structure": "a calculated one from the Alexandria database"}, "ground_state": {"method": "r²SCAN", "program": "dft", "energy_above_hull_meV_per_atom": 9, "magnetic_order": "ferrimagnetic"}, "notes_on_the_results": {"notes": ["Spin–orbit coupling is added to the collinear state by second variation. In r²SCAN the spin moments within atomic spheres are Ti1 −0.46, Ti2 −0.48, Fe1 0.92, Fe2 0.77, Fe3 1.06, Co 1.22 μB. Some of those are much larger than the ground state's, so what follows is for another magnetic state than the ground state's values are. The magnetic atoms are taken to be those of Fe1, Fe3 and Co.", "The easiest direction is c. Spins along b cost 0.0030 meV per magnetic atom more, and along a, the hardest, 0.0031. The barrier between the first two is K = 0.0123 MJ/m³, to within about 0.0056 from the k-points and how they are summed.", "In meV per magnetic atom, the energy along b less that along c is made of +0.0015 from spin–orbit coupling in second variation with smearing, +0.0016 from removing the smearing and −0.0001 from the dipolar fields between the atoms (without a sample's shape). Half the change in each element's spin–orbit energy is Ti −0.0010, Fe +0.0021, Co +0.0004. That splits what two elements cause together equally between them, and would add up to the first part if second order were exact. The shares leave out what removing the smearing adds, so they are at best a rough guide to which element causes the anisotropy.", "Orbital moments are means over a site's atoms, projected on orthogonalised (Löwdin) atomic orbitals, in second variation, and positive where parallel to the atom's spin.", "The anisotropy field 2|K|/M would be 0.341 T and the hardness 1.37, but no field, magnetic hardness or energy product is given as a value where μ₀M is under 0.2 T.", "The dipolar part is summed over the spin density of the run without spin–orbit coupling. It leaves out each atom's field on itself, taking an atom to be all the points that lie nearest to it.", "In its projected form, r²SCAN sees the spin density only along the direction that is being tested, so a tilt of the spins away from that direction has no exchange field. Symmetry lets the spins cant when they lie along some of these directions. The projected form leaves out the energy of that canting, which can exceed the whole anisotropy, and reverse its sign.", "The moments in this calculation differ from the ground state's by up to 0.36 μB, so it may be in another electronic state, with another anisotropy.", "The finest k-mesh has 2,400 points. The directions' energies are summed on it by tetrahedra, which have no smearing but converge more slowly with the k-mesh. The density, the spin and orbital moments and the elements' shares have a Gaussian smearing of 0.1 eV. The PAW data and the cutoff, of 561 eV, are the defaults of the DFT code."]}, "run_times": {"this_property": ["r²SCAN single point (12 atoms, 300 k-points, spin-polarised): 56 s on 4 vCPUs (Intel Xeon).", "NumPy and SciPy, dipolar sum over the spin density: 5 s on 4 vCPUs (Intel Xeon).", "r²SCAN single point with force-theorem magnetic anisotropy, continued from the converged state (12 atoms, 300 k-points, 2,400-point k-mesh for the non-self-consistent bands, spin-polarised): 5.8 min on 4 vCPUs (Intel Xeon).", "Together these used 27 vCPU-minutes."]}}